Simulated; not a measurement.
{"formula": "W0.75Rh0.25O2", "space_group": "P4_2/mnm", "property": "random alloy", "of": {"alloy": "W1-xRhxO2", "x": 0.25}, "method": {"name": "r²SCAN+U (U = 3 eV on W) on a special quasirandom cell of 60 atoms, at 0 K and without the entropy of mixing; the gap is HSE06's without spin–orbit coupling, from that cell's highest filled level to its lowest empty one", "program": "The DFT code, and icet 4.0 for the arrangement", "known_error": "In our tests HSE06 left no gap in two magnets that are measured to have one of about 1 eV or more."}, "notes": ["The gap is that of one small arrangement, whose outermost levels may lie on a few atoms, so it can differ in a larger cell.", "r²SCAN+U can choose the wrong magnetic order for an end member, or give one to a crystal that really has none.", "Spin–orbit coupling is left out, though it is strong on W, and can change or remove the moments, and with them the order and any gap.", "The distances are means over each shared site's 6 nearest atoms.", "The formation energy is relative to fcc Rh, W's fitted energy and O₂'s fitted energy."], "caution": "Some of these results are doubtful; see the notes after them.", "values": {"band_gap_eV": 0.0, "mixing_energy_meV_per_atom": -77.0, "interaction_parameter_eV_per_shared_site": -1.232, "formation_energy_eV_per_atom": -1.832, "net_spin_moment_μB_per_atom": 0.42, "mean_sizes_of_spin_moments_in_atomic_spheres_μB": {"Rh": 0.12, "W": 0.79}, "density_g_per_cm3": 9.55, "volume_Å3_per_atom": 11.34, "volume_above_vegards_law_percent": -0.1, "mean_nearest_neighbour_distances_Å": {"W–O": 2.02, "Rh–O": 2.05}}, "structure": {"cell": {"a": 4.615, "c": 3.194}, "sites": [[{"W": 0.75, "Rh": 0.25}, "2a", 0, 0, 0], ["O", "4f", 0.3041, 0.3041, 0]], "relaxed_in": "r²SCAN+U", "starting_structure": "one between the relaxed WO2 and RhO2, both begun in the structure of WO2, which is a calculated one from the Materials Project"}, "ground_state": {"method": "r²SCAN+U", "program": "dft", "energy_above_hull_meV_per_atom": 150}, "notes_on_the_results": {"notes": ["Those differ slightly, which adds to the error of any difference between the runs, and can by itself fail a check.", "Among measured and predicted phases the hull is of W17O47 (P2/m), WO2 (P4_2/mnm) and Rh, and lies 227 meV per atom below the end members in this structure, from which the mixing energy is taken.", "The cell's spins were started in the ferromagnetic order that was found for WO2, but any on Rh as they lie in RhO2, with its ions' orbitals filled as in the end members. No other start was tried, so a lower state may exist, and a real alloy's spins may be disordered. The mixing energy is taken from each end member's own lowest state, which for RhO2 is ferromagnetic.", "The structure is the supercell's average, in WO2's symmetry, and the atoms lie up to 0.11 Å from its sites. A learned potential took the relaxation's first steps, and DFT finished it."]}, "run_times": {"this_property": ["r²SCAN+U single point, 54 runs: from 3 s (6 atoms, 72 k-points, spin-polarised, light settings) to 28 s (12 atoms, 256 k-points, spin-polarised) on 4 vCPUs (AMD EPYC), summing to 8.2 min.", "r²SCAN+U single point, 15 runs (spin-polarised): from 7 s (12 atoms, 192 k-points, light settings) to 46 s (12 atoms, 320 k-points) on 16 vCPUs (AMD EPYC), summing to 5.2 min.", "r²SCAN+U search for the lowest filling of the orbitals, 5 runs (spin-polarised, light settings): from 2 s (6 atoms, 54 k-points) to 3.2 min (12 atoms, 3×3×3 k-mesh) on 4 vCPUs, summing to 5.0 min.", "r²SCAN+U relaxation, 5 runs (6 atoms): from 9 s (512 k-points, spin-polarised, 7 steps) to 24 s (512 k-points, spin-polarised, 9 steps) on 4 vCPUs (AMD EPYC), summing to 69 s.", "r²SCAN+U relaxation, 14 runs (spin-polarised): from 6 s (12 atoms, 5×5×5 k-mesh, 2 steps) to 32 s (24 atoms, 64 k-points, 11 steps) on 16 vCPUs (AMD EPYC), summing to 4.1 min.", "r²SCAN+U single point, 5 runs (12 atoms, 64 k-points, spin-polarised): 13 to 22 s each on 4 vCPUs, summing to 88 s.", "r²SCAN+U single point (60 atoms, 168 k-points, spin-polarised): 7.6 min on 16 vCPUs (AMD EPYC).", "r²SCAN+U relaxation, 2 runs (spin-polarised): 23 s (12 atoms, 256 k-points, 8 steps) and 5.5 min (60 atoms, 60 k-points, 5 steps) on 16 vCPUs (AMD EPYC).", "r²SCAN+U single point with band energies, 2 runs (6 atoms, 1,440 k-points, spin-polarised): 9 s (bands at 282 k-points) and 15 s (bands at 906 k-points) on 16 vCPUs (AMD EPYC).", "r²SCAN+U single point with band energies, 2 runs (6 atoms, 1,440 k-points, spin-polarised): 8 s (bands at 15 k-points) and 8 s (bands at 17 k-points) on 4 vCPUs (AMD EPYC).", "r²SCAN+U single point with density of states (6 atoms, 250 k-points, 2,000-point k-mesh for the density of states, spin-polarised): 7 s on 4 vCPUs (AMD EPYC).", "r²SCAN+U+SOC single point with density of states (6 atoms, 250 k-points, 2,000-point k-mesh for the density of states): 23 s on 16 vCPUs (AMD EPYC).", "r²SCAN+U+SOC single point with band energies (6 atoms, 250 k-points, bands at 17 k-points): 24 s on 4 vCPUs (AMD EPYC).", "The learned potential PET-MAD, first guess at the structure, which DFT may not use (6 atoms): 12 s on 4 vCPUs (Intel Xeon).", "r²SCAN single point, 10 runs: from 5 s (6 atoms, 432 k-points, light settings) to 25 s (12 atoms, 216 k-points, spin-polarised, light settings) on 4 vCPUs (Intel Xeon), summing to 2.1 min.", "r²SCAN single point, 2 runs (12 atoms, spin-polarised): 9 s (216 k-points, light settings) and 19 s (704 k-points) on 16 vCPUs (AMD EPYC).", "r²SCAN relaxation, 2 runs (6 atoms, 588 k-points): 10 s (6 steps) and 22 s (spin-polarised, 5 steps) on 4 vCPUs (Intel Xeon).", "r²SCAN relaxation (12 atoms, 704 k-points, spin-polarised, 4 steps): 17 s on 16 vCPUs (AMD EPYC).", "r²SCAN single point with band energies (6 atoms, 1,408 k-points, bands at 328 k-points, spin-polarised): 9 s on 16 vCPUs (Intel Xeon).", "The learned potential PET-OMat, relaxations of the shaken end members, with the choice of their supercell (60 atoms): 37 s on 4 vCPUs (AMD EPYC).", "icet and the learned potential PET-OMat, search for a special quasirandom structure, and its relaxation to start DFT from (60 atoms): 40 s on 4 vCPUs (AMD EPYC).", "r²SCAN+U relaxation, unconverged (60 atoms, 60 k-points, spin-polarised, 7 steps): 14 min on 16 vCPUs (AMD EPYC).", "r²SCAN+U single point with band energies, 2 runs (60 atoms, 168 k-points, spin-polarised): 11 min (bands at 45 k-points) and 11 min (bands at 126 k-points) on 16 vCPUs (AMD EPYC).", "HSE06 single point with band energies (60 atoms, 12 k-points, bands at 3 k-points, spin-polarised): 25 min on 32 vCPUs (AMD EPYC).", "PBEsol+U single point, 7 runs (60 atoms, 8 k-points, spin-polarised): 15 to 21 s each on 16 vCPUs (AMD EPYC), summing to 2.0 min.", "PBEsol+U search for the lowest filling of the orbitals (60 atoms, 8 k-points, spin-polarised, light settings): 4.6 min on 16 vCPUs (AMD EPYC).", "HSE06 single point with band energies (60 atoms, 12 k-points, bands at 3 k-points, spin-polarised): 3.5 min on 32 vCPUs (AMD EPYC).", "Together these used 35 vCPU-hours.", "Of these, the runs added for a random alloy's supercell (methods run: r²SCAN+U, a learned potential, r²SCAN, HSE06, PBEsol+U) used 35 vCPU-hours.", "A calculation may also rest on runs that weren't added for it.", "Its runs, timed or not, include those on its pure end members."]}}